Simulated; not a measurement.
{"property": "hyperfine couplings of a paramagnetic defect, as ESR and ENDOR would see them", "host": "bixbyite In₂O₃", "formula": "In2O3", "defect": "Al on a site of In next to Mg on a site of In", "symbol": "Al_In–Mg_In", "charge": 0, "spin_S": "1/2", "lies_on": "site 1 of In's 2 kinds (6 O at a mean 2.18 Å in the crystal) and site 2 of In's 2 kinds (6 O at a mean 2.19 Å in the crystal)", "method": "Every coupling is calculated by DFT, and not measured, in the plane-wave PAW program VASP 6.6.1 (a patched build), with the tensors as in Szász, Hornos, Marsman and Gali (Phys. Rev. B 88, 075202). Each is under its method's name: the screened hybrid HSE06; DD-PBE0, an unscreened hybrid with a share of 1/ε∞ = 0.232 of exact exchange (with ε∞ from r²SCAN in our DFT code); the meta-GGA r²SCAN; or the GGA PBEsol. With less exact exchange a trapped carrier tends to spread further. The cell has 160 sites, on r²SCAN's lattice from our DFT code, with the Γ point alone, a cutoff of 405 eV and the PAW files Al_GW, In_d, Mg_pv and O. The starting structure and the spin came from an earlier search over sites, shapes and spins, in r²SCAN and HSE06 in our DFT code. HSE06 relaxed it at that spin, aiming at forces under 0.05 eV/Å. Each method was then made self-consistent at that one structure and spin, from HSE06's orbitals. The contact term includes VASP's perturbative term for the core's polarisation at O, which VASP finds with a GGA's potential in every method. It leaves out the frozen core's polarisation at Al, In and Mg. The calculation is scalar-relativistic, with no spin–orbit coupling, and so has no g shift and no orbital term. It has no vibrations either. Nuclear spins, moments and abundances are from EasySpin's table, after Stone (IAEA INDC(NDS)-0658 and 0650).", "lab_check": "For nuclei other than transition-metal guests' own, the method passed its check against 73 measured couplings of 45 centres: HSE06's median error in a coupling's size was 7%, with 65 within 30%. DD-PBE0's was 7%, r²SCAN's 10% and PBEsol's 19%. HSE06's median error in 16 measured quadrupole couplings' sizes was 8%, and 58 of 71 centres had the point group of their source's model. Signs weren't checked, and many of the measured values were read from abstracts or from others' tables. Another 8 measured centres have no finished calculation.", "known_error": "In tests in HSE06 on a few centres, the largest coupling of the atom with the most spin changed by up to 7% in a cell twice as large (5 centres, in SiC, AlN, Si₃N₄ and HfO₂), by up to 3% with a higher cutoff and finer grids (9 centres), and by under 1% when relaxed further (10). In the first two of those tests, weaker couplings changed by up to 11% and 6%. All of those were at the Γ point. For five more centres in smaller cells of InGaZnO₄, In₂O₃ and ZnO, three of them at a mean-value point, the higher cutoff and finer grids changed none by over 4%. In narrower gaps the spin reaches further, and the errors are larger: for Se⁺ in Si, in PBEsol, 512 sites on a mesh changed the nearest Si's coupling by about 20%, and a weaker one by over a factor of two. Each PAW file was tested on a few small radicals or free ions, against all-electron X2C in PySCF in the same functional, with the coupling's operator by our own code. Each isotope below has VASP's error in a for the worst test with s-like spin, and for the worst with pure p or d spin, whose a comes from polarisation alone, where there was such a test. Those errors are percentages of the all-electron HSE06 value, and a positive one lies on the side away from zero. With p or d spin, much of r²SCAN's and PBEsol's difference from HSE06 in a is this error in the core's treatment, so b and the atoms' spins compare the functionals more fairly. The field gradients weren't tested in that way. Quadrupole couplings of B, Zn, Ga, Ge and In may be somewhat off. Searching 61 defects again, with three times the random moves, found a lower state at 7 of their 183 stable charges (4%).", "definitions": "Couplings are for H = S·A·I, with the state's whole spin S, and include the sign of the isotope's magnetic moment. The isotropic part a is the contact term. The axial part b is half of the dipolar principal value of largest size, so an axial tensor has a + 2b along its axis and a − b across it. At g = 2, 28.0 MHz splits a line by 1 mT. Vzz is the electric field gradient's principal value of largest size, and η is |Vxx − Vyy|/|Vzz|. In the methods other than HSE06, b and Vzz are from the principal values whose axes lie nearest to HSE06's. An atom's spin is the net spin, in electrons, of all the space that is nearer to it than to any other atom, so a vacancy's is shared among its neighbours. The parts by angular momentum are those within its PAW sphere, which misses much of a diffuse orbital and can take in some of a neighbour's. Places are in Å from the defect's middle. They and the axes are in the Cartesian frame of the primitive cell below. A small v is a vacancy.", "notes": ["The search met a lower state, at this charge or another, in which the host had rearranged further or another defect had formed. That state wasn't taken as a start.", "The quadrupole coupling of Al may be somewhat too small, through its PAW file."], "structure_in_HSE06": {"in_words": "One Al lies on a 6-fold site of In, with 6 O at 1.92 to 2.02 Å. One Mg lies on a 6-fold site of In, with 6 O at 2.01 to 2.60 Å. Those two atoms are 3.55 Å apart.", "atoms_as_element_x_y_z_spin": ["Al -1.16 -0.02 1.35 -0.01", "Mg 1.16 0.02 -1.35 0.00", "O -1.95 1.24 2.56 0.00", "O 0.16 1.05 0.43 0.14", "O -0.46 -1.39 0.12 0.78", "O -2.42 -1.32 2.13 0.02", "O -2.42 0.76 0.00 0.00", "O 2.64 0.91 -2.38 0.00", "O 0.16 -0.90 2.60 0.00", "O 2.50 -1.02 -0.16 0.01", "O -0.11 1.33 -2.42 0.00", "O 0.33 -1.41 -2.71 0.01"]}, "spin_on_all_atoms_by_element": {"HSE06": {"Al": -0.01, "In": -0.01, "Mg": 0.0, "O": 1.03}, "DD-PBE0": {"Al": -0.01, "In": -0.01, "Mg": 0.0, "O": 1.03}, "r²SCAN": {"Al": -0.01, "In": -0.02, "Mg": 0.0, "O": 1.03}, "PBEsol": {"Al": -0.01, "In": -0.01, "Mg": 0.0, "O": 1.02}}, "isotopes": {"²⁷Al": {"I": "5/2", "γ/2π_MHz/T": 11.103, "Q_barn": 0.1466, "natural_abundance_percent": 100.0, "tests_on_radicals": {"with s-like spin": {"all_electron_a_in_HSE06_MHz": 640, "VASP's_error_percent": {"HSE06": -1, "r²SCAN": -5, "PBEsol": 0}}, "with pure p spin": {"all_electron_a_in_HSE06_MHz": -118, "VASP's_error_percent": {"HSE06": 4, "r²SCAN": 11, "PBEsol": -4}}, "VASP's_error_in_b_in_HSE06_percent": 0}}, "²⁵Mg": {"I": "5/2", "γ/2π_MHz/T": -2.608, "Q_barn": 0.199, "natural_abundance_percent": 10.0, "tests_on_radicals": {"with s-like spin": {"all_electron_a_in_HSE06_MHz": -177, "VASP's_error_percent": {"HSE06": 0, "r²SCAN": -6, "PBEsol": 0}}, "VASP's_error_in_b_in_HSE06_percent": 1}}, "¹⁷O": {"I": "5/2", "γ/2π_MHz/T": -5.774, "Q_barn": -0.0256, "natural_abundance_percent": 0.038, "tests_on_radicals": {"with s-like spin": {"all_electron_a_in_HSE06_MHz": -275, "VASP's_error_percent": {"HSE06": 3, "r²SCAN": 15, "PBEsol": 6}}, "with pure p spin": {"all_electron_a_in_HSE06_MHz": -58.8, "VASP's_error_percent": {"HSE06": 5, "r²SCAN": 69, "PBEsol": 19}}, "VASP's_error_in_b_in_HSE06_percent": 2}}, "¹¹⁵In": {"I": "9/2", "γ/2π_MHz/T": 9.386, "Q_barn": 0.77, "natural_abundance_percent": 95.71, "tests_on_radicals": {"with s-like spin": {"all_electron_a_in_HSE06_MHz": 3007, "VASP's_error_percent": {"HSE06": -3, "r²SCAN": 0, "PBEsol": 1}}, "with pure p spin": {"all_electron_a_in_HSE06_MHz": -489, "VASP's_error_percent": {"HSE06": -3, "r²SCAN": 2, "PBEsol": -2}}, "VASP's_error_in_b_in_HSE06_percent": 0}}}, "about_the_shells": "No symmetry was imposed on the runs. The approximate point group has those of the crystal's operations that keep the nearby atoms within 0.07 Å (0.2 Å in a flexible network, if its bonds match), and the main spins and their couplings within 15%, in HSE06 or on a mesh if one was run. Spins and tensors are averaged over it, since the supercell and its k-point often have less symmetry than the defect. Where they split like nuclei by more than that, the group found is too low. A shell is the nuclei of one element that lie about as far from the defect's middle and whose principal values match within about 5% of the largest, by symmetry or by chance. Its values are their mean, and its place, neighbours and axis are those of one of them. Only the defect's own atoms, those with the most spin and the most strongly coupled are given, and none that lies nearly as close to the defect's image in the next cell. The values are for one frozen structure, whose spin can be gathered on fewer atoms than ESR finds. A real centre that hops or tunnels between like distortions shows their average, and one on another of the host's sites may differ.", "approximate_point_group": "C1", "shells": [{"nucleus": "²⁷Al", "count": 1, "role": "the defect's own", "place_Å": "-1.16 -0.02 1.35", "from_the_nearest_atom_with_the_most_spin_Å": 1.97, "neighbours": "6 O at 1.92 to 2.02 Å", "spin_on_each_atom": {"HSE06": -0.009, "DD-PBE0": -0.009, "r²SCAN": -0.009, "PBEsol": -0.007}, "spin_in_its_sphere_in_HSE06": {"s": -0.003, "p": -0.004, "d": -0.002}, "isotropic_a_MHz": {"HSE06": -21.7, "DD-PBE0": -21.5, "r²SCAN": -20.5, "PBEsol": -18.5}, "axial_b_MHz": {"HSE06": 0.85, "DD-PBE0": 0.84, "r²SCAN": 0.62, "PBEsol": 0.53}, "principal_values_in_HSE06_MHz": [-22.6, -22.5, -20.0], "axis_of_b_in_HSE06": "-0.37 0.73 0.57", "quadrupole_coupling_eQVzz/h_MHz": {"HSE06": 4.53, "DD-PBE0": 4.51, "r²SCAN": 4.32, "PBEsol": 4.5}, "η_in_HSE06": 0.68}, {"nucleus": "²⁵Mg", "count": 1, "role": "the defect's own", "place_Å": "1.16 0.02 -1.35", "from_the_nearest_atom_with_the_most_spin_Å": 2.6, "neighbours": "5 O at 2.01 to 2.28 Å", "spin_on_each_atom": {"HSE06": -0.004, "DD-PBE0": -0.004, "r²SCAN": -0.004, "PBEsol": -0.001}, "spin_in_its_sphere_in_HSE06": {"s": -0.002, "p": -0.001}, "isotropic_a_MHz": {"HSE06": 3.71, "DD-PBE0": 3.66, "r²SCAN": 2.96, "PBEsol": 2.15}, "axial_b_MHz": {"HSE06": -0.17, "DD-PBE0": -0.16, "r²SCAN": -0.11, "PBEsol": -0.1}, "principal_values_in_HSE06_MHz": [3.88, 3.88, 3.37], "axis_of_b_in_HSE06": "0.60 0.72 -0.34", "quadrupole_coupling_eQVzz/h_MHz": {"HSE06": -8.39, "DD-PBE0": -8.35, "r²SCAN": -8.1, "PBEsol": -7.77}, "η_in_HSE06": 0.69}, {"nucleus": "¹⁷O", "count": 1, "role": "the one with the most spin in HSE06", "place_Å": "-0.46 -1.39 0.12", "neighbours": "1 Al at 1.97 Å and 2 In at 2.26 to 2.35 Å", "spin_on_each_atom": {"HSE06": 0.778, "DD-PBE0": 0.768, "r²SCAN": 0.67, "PBEsol": 0.542}, "spin_in_its_sphere_in_HSE06": {"s": 0.011, "p": 0.633}, "isotropic_a_MHz": {"HSE06": -46.2, "DD-PBE0": -44.1, "r²SCAN": -83.1, "PBEsol": -22.6}, "core's_part_of_a_in_HSE06_MHz": 101, "axial_b_MHz": {"HSE06": -117, "DD-PBE0": -116, "r²SCAN": -102, "PBEsol": -80.2}, "principal_values_in_HSE06_MHz": [-280, 71.2, 69.8], "axis_of_b_in_HSE06": "0.53 0.77 -0.36", "quadrupole_coupling_eQVzz/h_MHz": {"HSE06": -12.6, "DD-PBE0": -12.5, "r²SCAN": -10.4, "PBEsol": -7.35}, "η_in_HSE06": 0.13}, {"nucleus": "¹¹⁵In", "count": 1, "place_Å": "-1.13 -2.60 -1.67", "from_the_nearest_atom_with_the_most_spin_Å": 2.26, "neighbours": "6 O at 2.12 to 2.26 Å", "spin_on_each_atom": {"HSE06": -0.007, "DD-PBE0": -0.007, "r²SCAN": -0.007, "PBEsol": -0.005}, "spin_in_its_sphere_in_HSE06": {"s": -0.004, "p": -0.005}, "isotropic_a_MHz": {"HSE06": -104, "DD-PBE0": -103, "r²SCAN": -108, "PBEsol": -94.3}, "axial_b_MHz": {"HSE06": -2.67, "DD-PBE0": -2.66, "r²SCAN": -2.79, "PBEsol": -1.98}, "principal_values_in_HSE06_MHz": [-109, -101, -101], "axis_of_b_in_HSE06": "-0.04 0.03 1.00", "quadrupole_coupling_eQVzz/h_MHz": {"HSE06": -171, "DD-PBE0": -170, "r²SCAN": -156, "PBEsol": -149}, "η_in_HSE06": 0.38}, {"nucleus": "¹⁷O", "count": 1, "place_Å": "0.16 1.05 0.43", "from_the_nearest_atom_with_the_most_spin_Å": 2.54, "neighbours": "1 Al at 1.93 Å, 2 In at 2.25 to 2.26 Å and 1 Mg at 2.28 Å", "spin_on_each_atom": {"HSE06": 0.142, "DD-PBE0": 0.146, "r²SCAN": 0.175, "PBEsol": 0.189}, "spin_in_its_sphere_in_HSE06": {"s": 0.004, "p": 0.126}, "isotropic_a_MHz": {"HSE06": -23.2, "DD-PBE0": -22.3, "r²SCAN": -30.1, "PBEsol": -13.6}, "core's_part_of_a_in_HSE06_MHz": 20.4, "axial_b_MHz": {"HSE06": -23.7, "DD-PBE0": -24.4, "r²SCAN": -28.5, "PBEsol": -29.1}, "principal_values_in_HSE06_MHz": [-70.7, 0.68, 0.38], "axis_of_b_in_HSE06": "-0.01 0.95 0.30", "quadrupole_coupling_eQVzz/h_MHz": {"HSE06": -3.59, "DD-PBE0": -3.65, "r²SCAN": -3.94, "PBEsol": -4.01}, "η_in_HSE06": 0.25}, {"nucleus": "¹¹⁵In", "count": 1, "place_Å": "1.39 2.73 1.27", "from_the_nearest_atom_with_the_most_spin_Å": 4.67, "neighbours": "6 O at 2.10 to 2.28 Å", "spin_on_each_atom": {"HSE06": 0.001, "DD-PBE0": 0.001, "r²SCAN": 0.002, "PBEsol": 0.003}, "spin_in_its_sphere_in_HSE06": {"s": -0.002, "p": 0.001, "d": 0.003}, "isotropic_a_MHz": {"HSE06": -52.2, "DD-PBE0": -51.9, "r²SCAN": -71.6, "PBEsol": -60.1}, "axial_b_MHz": {"HSE06": 3.27, "DD-PBE0": 3.4, "r²SCAN": 3.64, "PBEsol": 3.8}, "principal_values_in_HSE06_MHz": [-56.0, -54.9, -45.7], "axis_of_b_in_HSE06": "0.58 0.76 0.31", "quadrupole_coupling_eQVzz/h_MHz": {"HSE06": -179, "DD-PBE0": -179, "r²SCAN": -171, "PBEsol": -168}, "η_in_HSE06": 0.3}, {"nucleus": "¹¹⁵In", "count": 1, "place_Å": "1.42 -2.19 1.28", "from_the_nearest_atom_with_the_most_spin_Å": 2.35, "neighbours": "6 O at 2.13 to 2.35 Å", "spin_on_each_atom": {"HSE06": -0.005, "DD-PBE0": -0.005, "r²SCAN": -0.005, "PBEsol": -0.004}, "spin_in_its_sphere_in_HSE06": {"s": -0.002, "p": -0.004, "d": -0.001}, "isotropic_a_MHz": {"HSE06": -37.2, "DD-PBE0": -36.7, "r²SCAN": -39.8, "PBEsol": -47.3}, "axial_b_MHz": {"HSE06": -2.0, "DD-PBE0": -1.96, "r²SCAN": -2.09, "PBEsol": -1.95}, "principal_values_in_HSE06_MHz": [-41.2, -36.1, -34.4], "axis_of_b_in_HSE06": "0.73 -0.20 0.65", "quadrupole_coupling_eQVzz/h_MHz": {"HSE06": 197, "DD-PBE0": 196, "r²SCAN": 178, "PBEsol": 167}, "η_in_HSE06": 0.85}, {"nucleus": "¹¹⁵In", "count": 1, "place_Å": "-1.13 2.35 -0.89", "from_the_nearest_atom_with_the_most_spin_Å": 3.93, "neighbours": "6 O at 2.10 to 2.26 Å", "spin_on_each_atom": {"HSE06": -0.001, "DD-PBE0": -0.001, "r²SCAN": -0.001, "PBEsol": -0.001}, "spin_in_its_sphere_in_HSE06": {"s": -0.001, "p": -0.001}, "isotropic_a_MHz": {"HSE06": -30.9, "DD-PBE0": -30.9, "r²SCAN": -39.9, "PBEsol": -40.0}, "axial_b_MHz": {"HSE06": 0.25, "DD-PBE0": 0.24, "r²SCAN": 0.26, "PBEsol": 0.44}, "principal_values_in_HSE06_MHz": [-31.4, -30.9, -30.4], "quadrupole_coupling_eQVzz/h_MHz": {"HSE06": 135, "DD-PBE0": 135, "r²SCAN": 129, "PBEsol": 131}, "η_in_HSE06": 0.85}], "agreement_between_methods": {"about": "Each is against HSE06. The overlap is 1 − Σ|s − s′|/Σ(|s| + |s′|) over all atoms, and is 1 where their spins are the same. The counts and the mean are over the shells above that have a principal value of 5 MHz or more in HSE06, and the mean is of the changes' sizes, in the principal value whose axis lies nearest to that of HSE06's largest. DD-PBE0 has nearly HSE06's share of exact exchange in this host, so their agreement is little test.", "DD-PBE0": {"overlap_of_the_atoms'_spins": 0.99, "shells_with_the_same_sign_of_a": "7 of 7", "same_strongest_shell": true, "mean_change_in_the_largest_principal_value_percent": 1}, "r²SCAN": {"overlap_of_the_atoms'_spins": 0.9, "shells_with_the_same_sign_of_a": "7 of 7", "same_strongest_shell": true, "mean_change_in_the_largest_principal_value_percent": 15}, "PBEsol": {"overlap_of_the_atoms'_spins": 0.78, "shells_with_the_same_sign_of_a": "7 of 7", "same_strongest_shell": true, "mean_change_in_the_largest_principal_value_percent": 19}}, "host_crystal": {"space_group": "Ia-3", "primitive_cell_Å": ["5.0785 5.0785 5.0785", "5.0785 -5.0785 -5.0785", "-5.0785 5.0785 -5.0785"], "supercell_matrix": [[-1, 1, 0], [-1, -1, -2], [-1, -2, -1]], "nearest_image_Å": 14.4}, "run_times": ["a rough start in PBEsol or PBEsol+U, an HSE06 relaxation, and the couplings in HSE06 and then in the three other methods, in VASP (160 atoms): 8,016 s on 32 vCPUs (AMD EPYC)."]}